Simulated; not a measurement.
{"formula": "Sc6CuSb2", "space_group": "P-62m", "property": "plasma frequency and Fermi velocity", "method": {"name": "r²SCAN", "program": "The DFT code and BoltzTraP2 26.3.1", "known_error": "In our tests on 28 metals, its plasma frequencies missed the measured ones by 13% in the median and were mostly too high, most of all in the magnets Fe and FeSn, at 1.7 and 2.6 times the measured."}, "notes": ["BoltzTraP2 interpolated the bands from 108 irreducible k-points. The sums over the Fermi surface are at 300 K, without spin–orbit coupling. The plasma frequency is Drude's, unscreened. All electrons are taken to have one mean free path λ, which isn't calculated. Correlations that make electrons heavier are left out.", "These are the figures of the magnetic order that is given, and can change much with that order.", "The remaining notes are on the crystal's structure and ground state.", "r²SCAN can give a metal moments that are too large, or that the real one lacks, and can choose the wrong order."], "values": {"plasma_frequency_eV": 2.17, "rms_fermi_velocity_1e5_m_per_s": 2.46, "resistivity_times_mean_free_path_1e-16_ohm_m2": 27.2, "lowest_plasma_frequency_eV": 1.52, "highest_plasma_frequency_eV": 3.08, "resistivity_times_mean_free_path_along_best_axis_1e-16_ohm_m2": 14.1, "resistivity_times_mean_free_path_along_worst_axis_1e-16_ohm_m2": 50.6, "spin_polarisation_of_current_percent": 52}, "structure": {"cell": {"a": 7.668, "c": 3.951}, "sites": [["Sc", "3f", 0.4022, 0, 0], ["Sc", "3g", 0.7616, 0, 0.5], ["Cu", "1a", 0, 0, 0], ["Sb", "2d", "1/3", "2/3", 0.5]], "relaxed_in": "r²SCAN", "starting_structure": "a calculated one from the Alexandria database"}, "ground_state": {"method": "r²SCAN", "program": "dft", "energy_above_hull_meV_per_atom": 22, "magnetic_order": "ferromagnetic"}, "notes_on_the_results": {"notes": ["The plasma frequency is 1.52 eV in the ab plane and 3.08 along c, with a root mean square of 2.17.", "The resistivity times λ is 50.6 × 10⁻¹⁶ Ω m² in the ab plane and 14.1 along c, with a harmonic mean of 27.2.", "The mean plasma frequency is 1.89 eV for the majority spin and 1.07 eV for the minority spin, which add in squares. In these sums the two spins have 0.44 and 0.22 states per eV and atom, with root-mean-square velocities of 2.62 and 2.09 × 10⁵ m/s. With one relaxation time, the current's spin polarisation is 52%, in favour of the majority spin."]}, "run_times": {"this_property": ["r²SCAN single point with band energies, 3 runs (9 atoms, 624 k-points, spin-polarised): from 29 s (bands at 49 k-points) to 62 s (bands at 320 k-points) on 16 vCPUs (AMD EPYC), summing to 2.1 min.", "BoltzTraP2, band interpolation and Boltzmann transport, 2 runs (9 atoms, 14 bands): 4 s (49 irreducible k-points) and 4 s (108 irreducible k-points) on 4 vCPUs (Intel Xeon).", "Together these used 34 vCPU-minutes."]}}